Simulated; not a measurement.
{"formula": "C10H10Cl4MnN2", "space_group": "C2/c", "property": "refractive index and optical absorption", "method": {"name": "r²SCAN+rVV10 by independent particles, moved to HSE06's gap, without excitons, local fields, phonons or spin–orbit coupling", "program": "dft", "known_error": "We have no test on magnets, and in our tests on 54 other crystals with direct gaps over 1.2 eV, it missed the refractive index measured below the gap by 3% on average."}, "notes": ["The onsets share the error of HSE06's gap. We have no test on such magnets, and in our tests on 44 magnetic insulators of 3d metals HSE06 missed the measured gap by 0.7 eV on average.", "Coordinates of k are in the reciprocal axes of the conventional cell.", "The remaining notes are on the crystal's structure and ground state.", "Without a U, the gap in r²SCAN+rVV10 of a compound with moments on an open d shell can be several times too narrow.", "r²SCAN+rVV10 can choose the wrong magnetic order, or give one to a crystal that really has none."], "caution": "Some of these results are doubtful; see the notes after them.", "values": {"refractive_index_at_long_wavelengths": 1.87, "electronic_permittivity": 3.49, "refractive_index_at_589_nm": 1.96, "refractive_index_at_589_nm_by_polarisation": {"at 8° from c": 1.78, "along b": 1.92, "nearly perpendicular to the bc plane": 2.16}, "birefringence_at_long_wavelengths": 0.308, "birefringence_at_589_nm": 0.375, "abbe_number": null, "onset_of_direct_absorption_at_1_per_μm_eV": 1.97, "onset_above_band_gap_eV": 0.01, "onset_of_direct_absorption_at_10_per_μm_eV": 3.6, "direct_absorption_at_589_nm_per_μm": 1.1, "efficiency_of_an_ideal_solar_cell_0.5_μm_thick_by_direct_absorption_percent": 14.3}, "structure": {"cell": {"a": 15.368, "b": 12.605, "c": 6.797, "beta": 114.12}, "sites": [["N", "8f", 0.2316, 0.0842, 0.1419], ["H", "8f", 0.0501, 0.2485, 0.9069], ["H", "8f", 0.0754, 0.0899, 0.3258], ["H", "8f", 0.2165, 0.2437, 0.1862], ["H", "8f", 0.1994, 0.4132, 0.7415], ["H", "8f", 0.2422, 0.0769, 0.6005], ["Mn", "4e", 0, 0.419, 0.25], ["C", "8f", 0.0487, 0.0801, 0.835], ["C", "8f", 0.0891, 0.1747, 0.9395], ["C", "8f", 0.1028, 0.0132, 0.3958], ["C", "8f", 0.1812, 0.1744, 0.0949], ["C", "8f", 0.1952, 0.0088, 0.5488], ["Cl", "8f", 0.0998, 0.4394, 0.0233], ["Cl", "8f", 0.1115, 0.2831, 0.4825]], "relaxed_in": "r²SCAN+rVV10", "starting_structure": "a measured one from the Crystallography Open Database"}, "ground_state": {"method": "r²SCAN+rVV10", "program": "dft", "energy_above_hull_meV_per_atom": 181, "magnetic_order": "antiferromagnetic", "kind_of_order_is_decided_in_this_method": false}, "notes_on_the_results": {"notes": ["Every transition is moved up by 1.25 eV, which makes the least direct gap 1.96 eV, as in HSE06. That is also its band gap, to within 0.02 eV.", "The transition across r²SCAN+rVV10's least direct gap, at a point near k = (0.93, 0, −0.32), is forbidden or nearly so: its Kane energy 2|p|²/m is under 0.01 eV. No transition at that point up to 3.0 eV higher has a mean Kane energy of 1 eV.", "Some polarisation reaches 1 per μm at 1.96 eV, and at 2.20 eV all of them do, a spread of 0.24 eV. The first polarisation lies along b and the last nearly perpendicular to the ab plane, 90° apart.", "Up to 9 eV, the mean ε₂, smoothed, has peaks of 0.60 at 2.3 eV, 0.71 at 3.7 eV, 4.0 at 5.3 eV and 3.3 at 6.9 eV.", "Light of 589 nm lies above the direct gap, so the index there is the real part of a complex one, which we haven't tested and which can change fast with the wavelength. The mean index doesn't rise from 656 nm to 486, where it is 1.98 and 1.81, so it has no Abbe number.", "Sunlight (AM1.5G) offers 15.6 mA/cm² above the band gap of 1.96 eV, of which a film 500 nm thick on a mirror, with no reflection at its front, absorbs 9.5. With only the radiative loss of a perfect absorber with that gap, a film's efficiency would be 14.3%. That is as uncertain as the absorption near the edge.", "The shift exceeds the gap that it corrects, so the strength of the absorption near the edge is uncertain. Where that absorption is strong, the index is uncertain too, even at long wavelengths. In a magnet one shift for all transitions is crude, and those within an ion's own shell, which colour many such crystals, are missing. Local fields would lower the index and the absorption most for light polarised perpendicular to its chains.", "The remaining notes are on the crystal's structure and ground state.", "The magnetic order is undecided, since the lowest states are too close to rank with confidence.", "The gap depends on the order: in r²SCAN+rVV10 and on the same k-points, another state, with a net moment of 5.0 μB per formula unit, has a gap that is 0.06 eV narrower."]}, "run_times": {"this_property": ["HSE06 single point with band energies (54 atoms, 12 k-points, bands at 5 k-points, spin-polarised): 2.9 min on 16 vCPUs (AMD EPYC).", "r²SCAN+rVV10 single point with independent-particle optics, 2 runs (54 atoms, 75 k-points, spin-polarised): 2.4 min (1 k-point for the optics, 76 empty bands) and 65 min (149 empty bands) on 16 vCPUs (AMD EPYC).", "Together these used 19 vCPU-hours."]}}